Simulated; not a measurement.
{"formula": "C6H8CdClO3P", "space_group": "C2/c", "property": "Bader charges", "method": {"name": "r²SCAN+rVV10, with Bader's analysis of the density", "program": "our DFT code", "known_error": "In our tests on over 100 crystals, our DFT code's and VASP's mean charges of an element differed by 0.01 e in the median, and by about 0.3 e at most, in perchlorates, where our DFT code's match a calculation with all the electrons."}, "notes": ["Sites are numbered by element in the order of the structure's list, and are given only where an element's atoms differ by 0.05 e or more.", "A Bader charge is not an oxidation state: in a salt it's usually smaller, and in an alloy it also counts how the atoms share the space.", "Our own script averages the atoms' charges, and gives any maximum of the density on a bond between two like atoms of a non-metal or metalloid to those atoms.", "The remaining notes are on the crystal's structure and ground state.", "The gap in r²SCAN+rVV10 is typically 20 to 30% too narrow, by our tests."], "values": {"mean_charges_e": {"Cd": 1.37, "H": 0.13, "C": -0.15, "P": 3.45, "O": -1.42, "Cl": -0.67}, "charges_of_unlike_sites_e": {"H1": 0.61, "H2": 0.65, "H3": -0.57, "H4": 0.07, "H5": 0.08, "H6": 0.06, "H7": 0.06, "H8": 0.07, "C1": -0.75, "C2": -0.03, "C3": -0.04, "C4": -0.04, "C5": -0.02, "C6": -0.03, "O1": -1.51, "O2": -1.52, "O3": -1.24}, "mean_basin_volumes_Å3": {"Cd": 14.9, "H": 5.7, "C": 11.4, "P": 4.5, "O": 16.3, "Cl": 31.1}}, "structure": {"cell": {"a": 24.742, "b": 5.821, "c": 13.741, "beta": 120.34}, "sites": [["Cd", "4a", 0, 0, 0], ["Cd", "4e", 0, 0.2323, 0.25], ["H", "8f", 0.058, 0.4333, 0.998], ["H", "8f", 0.061, 0.3933, 0.1125], ["H", "8f", 0.076, 0.2447, 0.8644], ["H", "8f", 0.1644, 0.0693, 0.2491], ["H", "8f", 0.1606, 0.212, 0.0665], ["H", "8f", 0.1705, 0.3935, 0.3804], ["H", "8f", 0.2146, 0.1193, 0.5413], ["H", "8f", 0.2204, 0.4446, 0.6711], ["C", "8f", 0.1605, 0.2672, 0.8102], ["C", "8f", 0.1911, 0.0804, 0.7956], ["C", "8f", 0.1945, 0.4622, 0.8689], ["C", "8f", 0.2108, 0.2183, 0.1005], ["C", "8f", 0.2413, 0.0311, 0.0867], ["C", "8f", 0.2444, 0.4113, 0.1598], ["P", "8f", 0.0793, 0.2606, 0.7653], ["O", "8f", 0.0481, 0.0447, 0.6959], ["O", "8f", 0.0488, 0.4864, 0.708], ["O", "8f", 0.0621, 0.312, 0.0501], ["Cl", "8f", 0.0825, 0.2163, 0.4635]], "relaxed_in": "r²SCAN+rVV10", "starting_structure": "a measured one from the Crystallography Open Database"}, "ground_state": {"method": "r²SCAN+rVV10", "program": "our DFT code", "energy_above_hull_meV_per_atom": 132, "magnetic_order": "none"}, "run_times": {"this_property": ["Our DFT code, r²SCAN+rVV10 single point with Bader charges (80 atoms, 60 k-points): 60 s on 16 vCPUs (AMD EPYC)."]}}